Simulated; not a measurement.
{"formula": "BaAu2SiSe4", "space_group": "I222", "property": "surface energy and band edges", "of": {"face": "(0 0 1)", "termination": "Au, with 2 Se at 0.13 Å beneath it as cut"}, "method": {"name": "r²SCAN+rVV10 on a slab, with HSE06 for the band edges that are marked so", "program": "dft", "known_error": "In our tests on ten faces, ionisation energies were on average 0.4 eV off in HSE06 and 0.8 in r²SCAN, and up to 1.1 and 1.7 too low (MgO), and seven faces' affinities 0.3 and 0.4 eV off on average, and up to 0.9 and 1.2; the surface energy is untested."}, "notes": ["The cut breaks 7.7 Ba–Se (3.37 Å) bonds per nm², besides 7.7 Au–Se (3.18 Å) contacts, for the two new faces together.", "The slab is bare and stoichiometric. A learned potential (PET-OMat) chose its cut and starting positions, from which r²SCAN+rVV10 relaxed it, with its middle held. A reconstruction may have been missed.", "The values leave out spin–orbit coupling."], "caution": "The crystal's structure or ground state is in some doubt; see the notes after the results.", "structure": {"cell": {"a": 6.599, "b": 7.921, "c": 8.252}, "sites": [["Ba", "2a", 0, 0, 0], ["Au", "4j", 0, 0.5, 0.1762], ["Si", "2c", 0, 0, 0.5], ["Se", "8k", 0.1929, 0.1739, 0.6605]], "relaxed_in": "r²SCAN+rVV10", "starting_structure": "a calculated one, made by putting other elements into a structure from the Materials Project or the Crystallography Open Database and relaxing it with the learned potential PET-OMat", "slab": {"atoms": 40, "thickness_A": 20.6, "surface_cell": {"a": 6.6, "b": 7.92, "gamma": 90.0}}}, "values": {"surface_energy_J_per_m2": 0.42, "ionisation_energy_eV": 4.89, "electron_affinity_eV": 3.99, "ionisation_energy_hse06_eV": 5.07, "electron_affinity_hse06_eV": 3.71, "gap_at_face_eV": 0.9, "tensile_surface_stress_averaged_over_directions_N_per_m": 1.0, "outer_atoms_move_out_from_slab_middle_A": {"Au": 0.02}}, "ground_state": {"method": "r²SCAN+rVV10", "program": "dft", "energy_above_hull_meV_per_atom": 26, "magnetic_order": "none"}, "notes_on_the_results": {"notes": ["The remaining notes are on the crystal's structure and ground state.", "At its size, the gap in r²SCAN+rVV10 is typically 20 to 40% too narrow, by our tests, and can be under half the real one."]}, "run_times": {"this_property": ["The learned potential PET-OMat, first guess at the structure, which DFT may not use (8 atoms): 9 s on 4 vCPUs (AMD EPYC).", "The learned potential PET-OMat, screening and relaxations of candidate slabs, 3 runs (at most 128 atoms): from 40 s (1 face) to 4.1 min (12 faces) on 16 vCPUs (AMD EPYC), summing to 6.9 min.", "r²SCAN+rVV10 relaxation in a fixed cell (24 atoms, 12 k-points, cell with vacuum, 4 steps): 47 s on 16 vCPUs (Intel Xeon).", "r²SCAN+rVV10 single point (24 atoms, 20 k-points, cell with vacuum): 26 s on 16 vCPUs (AMD EPYC).", "r²SCAN+rVV10 single point (8 atoms, 180 k-points): 32 s on 4 vCPUs (Intel Xeon 6975P-C).", "r²SCAN+rVV10 relaxation in a fixed cell, 3 runs (12 k-points, cell with vacuum): from 25 s (24 atoms, 4 steps) to 42 s (40 atoms, 5 steps) on 16 vCPUs (AMD EPYC), summing to 1.7 min.", "r²SCAN+rVV10 single point, 6 runs: from 36 s (8 atoms, 1,170 k-points) to 3.4 min (56 atoms, 45 k-points, cell with vacuum) on 16 vCPUs, summing to 7.8 min.", "r²SCAN+rVV10 single point, 4 runs: from 19 s (24 atoms, 6 k-points, cell with vacuum) to 61 s (24 atoms, 9 k-points, cell with vacuum) on 4 vCPUs, summing to 2.6 min.", "r²SCAN+rVV10 single point with band energies, 2 runs (40 atoms, 20 k-points, bands at 16 k-points, cell with vacuum): 59 to 70 s each on 16 vCPUs (AMD EPYC).", "r²SCAN+rVV10 single point with band energies, 2 runs (8 atoms, bands at 1 k-point): 7 s (4×4×4 k-mesh) and 11 s (5×5×5 k-mesh) on 4 vCPUs (AMD EPYC).", "HSE06 single point (8 atoms, 4×4×4 k-mesh): 13 s on 16 vCPUs (AMD EPYC).", "HSE06 single point, 2 runs (24 atoms, cell with vacuum): 85 s (9 k-points) and 99 s (6 k-points) on 16 vCPUs.", "Together these used 6.4 vCPU-hours.", "These runs were for 3 cuts of its faces together."]}}